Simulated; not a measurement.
{"reaction": "[Ga(NH₃)₄(H₂O)₂]³⁺ + NH₃ ⇌ [Ga(NH₃)₅(H₂O)]³⁺ + H₂O", "what": "Binding of NH₃, to give Ga(III) with 5 × ammonia, at a net charge of +3", "ligand": {"name": "ammonia", "as_a_neutral_molecule": "NH₃", "SMILES_without_its_movable_protons,_and_with_its_donors_numbered": "[NH3:1]"}, "about": "An equilibrium in water at 25 °C and infinite dilution, of the sort that decides what wet etches, cleans and polishes dissolve and keep in solution. A complex here has one central atom, and is given in its lowest form found, with whatever number of bound waters that has. Ions and ligands are crossed to fill series, so many of these species would really precipitate, polymerise or react further, or form too slowly to be seen, and none of that is considered.", "series": ["Binding of NH₃, to give M(III) with 5 × ammonia, at a net charge of +3", "Binding of L, with a charge of 0, to give Ga(III) with 5 × L, at a net charge of +3", "Binding of NH₃, to give Ga(III) with n × ammonia, at a net charge of +3"], "method": {"solvent": "There are two models of the water, both inside a continuum. The fuller one gives each solute 12 explicit outer waters, beyond any that are bound to its centre. The other has no outer waters. The continuum has no hydrogen bonds, and hydrates small or highly charged ions too weakly, so without outer waters a reaction that neutralises charge is often too favourable by many powers of ten.", "structures": "The learned potential OrbMol-v2, with a cheap continuum and corrections from DFT, searched the number of bound waters, the donors, the protons' places, the shape and the conformation. The lowest forms were then relaxed in B3LYP-D4 by PySCF, in C-PCM water with SMD's radii, with def2-SVP on H to F, def2-TZVP on heavier atoms (less the main groups' f functions), and diffuse functions on N, chalcogens and halogens. They were ranked by their free energy in ωB97M-V, the main method, less 8 kJ/mol for each bound water, which is our estimate of its gain from outer waters. The lowest was given outer waters, as were any close second and any likely form with one or two more bound waters, which may last only among outer ones. The lowest of those was then taken, by that method and the potential's vibrations, or by DFT's own where those were in doubt. It's used in every method. The model with no outer waters uses the form from which that cluster was begun, which needn't be its own lowest. Except under its clusters, a species is described below as it is with no outer waters.", "outer_waters": "The learned potential searched about 250 arrangements of the outer waters on that form, and B3LYP-D4 relaxed the whole of the likeliest cluster in which the solute keeps its protons and ligands. Its vibrations are from one-sided differences of DFT's forces, less the potential's estimate of their anharmonic error. A solute X has the chemical potential of X(H₂O)₁₂, less that of (H₂O)₁₂ at a twelfth of the liquid's concentration. One minimum so stands for the liquid's many arrangements. Bound waters may come off as it relaxes, which leaves more than 12 outer ones, and those further ones are subtracted at water's own chemical potential. The solute's conformation isn't searched again among the waters, so it may keep an inner hydrogen bond that they would really open. A free ligand, or an ion with only water's ligands, usually has the mean of two or three independent searches. Any CCSD(T) value with outer waters is ωB97M-V's, plus what CCSD(T) changes in the reaction without them, in which each proton is for this counted as H₃O⁺ less H₂O. There is none if a species has another form among the waters.", "free_energies": "All methods share the terms for nuclear motion: a rigid rotor with B3LYP-D4's unscaled harmonic vibrations, from differences of its forces, with Grimme's free-rotor entropy for modes under about 100 cm⁻¹. Small imaginary wavenumbers, which waters' nearly free turns often give, count as real. The terms include the spin's multiplicity and the symmetry number, which for a complex and its clusters is that of its donors on the nearest ideal polyhedron, halved if it's chiral and its ligand isn't. A linear complex has the whole molecule's, if that is larger. Other forms, conformers and orbital degeneracy aren't counted. Solutes are at 1 mol/L, and water is the pure liquid.", "energies": "Final energies are single points by PySCF, in the def2-TZVPD basis with density fitting, in SMD's continuum of water at 25 °C, with SMD18's radii for Br and I and at least 2 Å for each metal. Elements past Kr have def2's scalar-relativistic core potentials, and there is no other relativity, no spin–orbit coupling and no counterpoise correction. The second continuum is C-PCM, with 1.2 times the van der Waals radii (1.32 Å for H, and at least 2.4 Å for metals) and no surface tensions. The values in a vacuum are on the same structures. There most ions with two or more negative charges don't bind their last electrons, which only the basis holds in. CCSD(T) is a composite estimate of its basis limit in a vacuum, with ωB97M-V's solvation energy added: Hartree–Fock in quadruple zeta, MP2's correlation extrapolated from triple and quadruple zeta (both by PySCF), and Psi4's DLPNO-CCSD(T) less its local MP2 in triple zeta, with its normal cut-offs, but for a tight one on pairs and looser ones on triples. The bases are jun-cc-pV(n+d)Z for H, B to F and Al to Cl, cc-pwCVnZ for the d block, and aug-cc-pwCVnZ less its highest diffuse shell for the heavier p block, with core potentials from Cu on. The d block's outer cores and the heavier p block's d shells are correlated, and other cores are frozen. On 14 small reactions of ours, the local approximation was 0.014 eV (0.6% of their mean size) from canonical CCSD(T) on average, and at most 0.04 eV (3%), and bound every complex a little too weakly.", "water": "With outer waters, a water molecule's chemical potential is the step from (H₂O)₁₂ to (H₂O)₁₃, by the means of about 16 searches of each. Without them, it's that of one molecule in the continuum, at 55.34 mol/L.", "properties": "Charges, spins and Wiberg's bond orders are of ωB97M-V's orbitals in SMD, in intrinsic atomic orbitals that are built on the free atoms' Hartree–Fock orbitals. The frontier levels are that calculation's too, where the lowest empty one is often a diffuse state, and the dipole is about the centre of mass.", "tests": "Of 464 species that were searched again with twice the starts, 13 came out over 14 kJ/mol lower with outer waters, which is 2.5 powers of ten in a constant, and 13 as much higher. The largest fall was 25 kJ/mol. Of 925 searches of outer waters on ions that had several, 1 ended over 25 kJ/mol above their middle one, or the lower of two. Such a stray is left out, but wouldn't be noticed in a complex with a ligand, which nearly always has only one. In 189 reactions with no outer waters, ωB97M-V/def2-QZVPPD was 2.9 kJ/mol from the main method on average (4.2% of their free energies' mean size). In 189 reactions with no outer waters, ωB97M-V by Psi4 was 0.9 kJ/mol from the main method on average (1.3% of their free energies' mean size).", "runs": "The runs below include those on rival forms, whose warnings needn't apply to the forms that are used."}, "results": [{"model": "with 12 outer waters", "equation": "[Ga(NH₃)₄(H₂O)₂]³⁺ + NH₃ ⇌ [Ga(NH₃)₅(H₂O)]³⁺ + H₂O", "known_error": "Against 553 binding constants that were measured, or follow from measured constants, ωB97M-V's values with 12 outer waters were 2.5 powers of ten off on average (50% of their mean size), with a mean error of +1.8. The other methods' average misses were: PBE0-D3(BJ) 3.3, r²SCAN-D4 2.9, CCSD(T) 2.5 (on 131). Between like-charged cases that differ only in the ion or the ligand, the 2741 changes were off by 67% of their measured mean size, and 92% of the 1754 of a power of ten or more had the right sign. Within one oxidation state, the 2708 changes were off by 67% of their measured mean size, and 92% of the 1736 of a power of ten or more had the right sign. The check of ωB97M-V, whose marks were 2 powers of ten, 50% and 85%, was missed. For the 270 with a ligand that we class, like this one, as binding by one donor, the mean error was +0.3, with a standard deviation of 1.9. For the 7 with this ion, the mean error was +3.3, with a standard deviation of 3.2. For the 23 with this ligand, the mean error was +1.3, with a standard deviation of 1.1. Too few have this case's charges to give an error for those.", "scatter": "Independent searches of one solute's outer waters scatter by about 6 kJ/mol, which here is a standard deviation of about 1.5 in the value.", "log₁₀ K of binding": {"ωB97M-V": 3.9, "PBE0-D3(BJ)": 3.9, "r²SCAN-D4": 3.0, "CCSD(T)": 4.2}, "agreement": "The 4 methods agree in sign, and span 1.2, or 31% of ωB97M-V's value. They share the structures and the model of the water, whose errors aren't in that spread."}, {"model": "with no outer waters", "equation": "[Ga(NH₃)₄(H₂O)₂]³⁺ + NH₃ ⇌ [Ga(NH₃)₅(H₂O)]³⁺ + H₂O", "known_error": "Against 553 binding constants that were measured, or follow from measured constants, ωB97M-V's values with no outer waters were 9.3 powers of ten off on average (185% of their mean size), with a mean error of +9.3. The other methods' average misses were: PBE0-D3(BJ) 10.0, r²SCAN-D4 10.1, LC-ωPBE-D3(BJ) 10.4, CCSD(T) 9.1 (on 188). Between like-charged cases that differ only in the ion or the ligand, the 2741 changes were off by 121% of their measured mean size, and 93% of the 1754 of a power of ten or more had the right sign. Within one oxidation state, the 2708 changes were off by 120% of their measured mean size, and 93% of the 1736 of a power of ten or more had the right sign. The check of ωB97M-V, whose marks were 2 powers of ten, 50% and 85%, was missed. For the 270 with a ligand that we class, like this one, as binding by one donor, the mean error was +6.9, with a standard deviation of 5.1. For the 7 with this ion, the mean error was +16.2, with a standard deviation of 8.6. For the 23 with this ligand, the mean error was +3.0, with a standard deviation of 1.5. Too few have this case's charges to give an error for those.", "log₁₀ K of binding": {"ωB97M-V": 5.1, "PBE0-D3(BJ)": 5.9, "r²SCAN-D4": 5.4, "LC-ωPBE-D3(BJ)": 6.1, "CCSD(T)": 5.4}, "agreement": "The 5 methods agree in sign, and span 1.0, or 20% of ωB97M-V's value. They share the structures and the model of the water, whose errors aren't in that spread.", "in_another_continuum": {"ωB97M-V in C-PCM": 6.3}}], "free_energy's_parts_kJ_per_mol": {"ωB97M-V energy in a vacuum": -59.4, "ωB97M-V SMD solvation": 16.6, "B3LYP-D4 nuclear motion, with spin and symmetry": 13.6, "total with no outer waters": -29.2, "ωB97M-V change to the model with outer waters": 6.8, "total with 12 outer waters": -22.4}, "species": [{"species": "[Ga(NH₃)₄(H₂O)₂]³⁺", "spin": "singlet", "coordination_number": 6, "shape": "octahedral", "opposite_each_other": ["H₂O and NH₃", "H₂O and NH₃", "NH₃ and NH₃"], "bonds_to_the_centre": [{"donor": "NH₃", "B3LYP-D4_lengths_Å": [2.053, 2.054, 2.054, 2.054], "ωB97M-V_bond_orders": [0.46, 0.47, 0.46, 0.47]}, {"donor": "H₂O", "B3LYP-D4_lengths_Å": [2.12, 2.121], "ωB97M-V_bond_orders": [0.34, 0.34]}], "ωB97M-V_charges_e": {"Ga": 1.32, "NH₃, on average": 0.31, "H₂O, on average": 0.22}, "most_positive_proton": {"on": "O", "ωB97M-V_charge_e": 0.445, "B3LYP-D4_bond_length_Å": 0.973}, "ωB97M-V_levels_eV": {"highest filled": -12.069, "lowest empty": 0.204}, "ωB97M-V_dipole_D": 0.04, "ωB97M-V_SMD_solvation_energy_kJ_per_mol": -1860.0, "CCSD_T1_diagnostic": 0.0092, "B3LYP-D4_zero_point_energy_kJ_per_mol": 543.9, "symmetry_number": 2, "searched": {"relaxations by the learned potential": 440, "constitutions ranked by DFT": 9, "forms that DFT began to relax": 11}, "other_forms": [{"form": "[Ga(NH₃)₄(H₂O)]³⁺", "spin": "singlet", "shape": "trigonal bipyramidal", "donors": {"NH₃": 4, "H₂O": 1}, "free_energy_above_it_with_no_outer_waters_kJ_per_mol": {"ωB97M-V": 12.3, "PBE0-D3(BJ)": 8.7, "r²SCAN-D4": 15.5, "LC-ωPBE-D3(BJ)": 6.6}}], "its_clusters_with_outer_waters": [{"hydrogen_bonds_given_to_the_outer_waters": 9, "hydrogen_bonds_taken_from_them": 1, "ωB97M-V_charge_on_them_e": 0.48, "B3LYP-D4_bonds_to_the_centre_Å": {"NH₃": [2.059, 2.062, 2.063, 2.074], "H₂O": [2.08, 2.087]}, "ωB97M-V_chemical_potential_less_that_with_no_outer_waters_kJ_per_mol": -16.3}]}, {"species": "NH₃", "spin": "singlet", "most_positive_proton": {"on": "N", "ωB97M-V_charge_e": 0.304, "B3LYP-D4_bond_length_Å": 1.023}, "ωB97M-V_most_negative_donor's_charge_e": -0.91, "ωB97M-V_levels_eV": {"highest filled": -10.225, "lowest empty": 1.528}, "ωB97M-V_dipole_D": 2.06, "ωB97M-V_SMD_solvation_energy_kJ_per_mol": -13.8, "CCSD_T1_diagnostic": 0.0081, "B3LYP-D4_zero_point_energy_kJ_per_mol": 88.7, "symmetry_number": 3, "searched": {"relaxations by the learned potential": 88, "constitutions ranked by DFT": 1, "forms that DFT began to relax": 1}, "its_clusters_with_outer_waters": [{"hydrogen_bonds_given_to_the_outer_waters": 0, "hydrogen_bonds_taken_from_them": 1, "ωB97M-V_charge_on_them_e": -0.11, "ωB97M-V_chemical_potential_less_that_with_no_outer_waters_kJ_per_mol": 13.4}, {"hydrogen_bonds_given_to_the_outer_waters": 0, "hydrogen_bonds_taken_from_them": 1, "ωB97M-V_charge_on_them_e": -0.12, "ωB97M-V_chemical_potential_less_that_with_no_outer_waters_kJ_per_mol": 7.4}, {"hydrogen_bonds_given_to_the_outer_waters": 1, "hydrogen_bonds_taken_from_them": 1, "ωB97M-V_charge_on_them_e": -0.1, "ωB97M-V_chemical_potential_less_that_with_no_outer_waters_kJ_per_mol": 12.0}]}, {"species": "[Ga(NH₃)₅(H₂O)]³⁺", "spin": "singlet", "coordination_number": 6, "shape": "octahedral", "opposite_each_other": ["H₂O and NH₃", "NH₃ and NH₃", "NH₃ and NH₃"], "bonds_to_the_centre": [{"donor": "NH₃", "B3LYP-D4_lengths_Å": [2.071, 2.078, 2.082, 2.082, 2.084], "ωB97M-V_bond_orders": [0.45, 0.45, 0.45, 0.45, 0.45]}, {"donor": "H₂O", "B3LYP-D4_lengths_Å": [2.152], "ωB97M-V_bond_orders": [0.32]}], "ωB97M-V_charges_e": {"Ga": 1.28, "NH₃, on average": 0.3, "H₂O": 0.21}, "most_positive_proton": {"on": "O", "ωB97M-V_charge_e": 0.442, "B3LYP-D4_bond_length_Å": 0.972}, "ωB97M-V_levels_eV": {"highest filled": -11.695, "lowest empty": 0.238}, "ωB97M-V_dipole_D": 1.66, "ωB97M-V_SMD_solvation_energy_kJ_per_mol": -1826.5, "CCSD_T1_diagnostic": 0.009, "B3LYP-D4_zero_point_energy_kJ_per_mol": 578.0, "symmetry_number": 4, "searched": {"relaxations by the learned potential": 440, "constitutions ranked by DFT": 5, "forms that DFT began to relax": 10}, "other_forms": [{"form": "[Ga(NH₃)₅]³⁺", "spin": "singlet", "shape": "trigonal bipyramidal", "donors": {"NH₃": 5}, "free_energy_above_it_with_no_outer_waters_kJ_per_mol": {"ωB97M-V": 16.6, "PBE0-D3(BJ)": 12.4, "r²SCAN-D4": 18.7, "LC-ωPBE-D3(BJ)": 11.1}}], "B3LYP-D4_harmonic_wavenumbers_cm⁻¹": "59i 37 58 89 94 98 133 164 165 176 201 209 218 221 258 279 320 392 420 425 439 463 628 640 649 661 685 707 713 726 730 735 760 1281 1285 1291 1294 1299 1576 1577 1580 1580 1583 1584 1587 1590 1591 1595 1617 3436 3437 3439 3439 3443 3539 3540 3542 3542 3542 3544 3544 3545 3546 3546 3734 3808", "B3LYP-D4_atoms_Å": "Ga 0.000 0.000 0.000; N -0.498 -0.691 -1.902; H -0.818 0.061 -2.521; H 0.300 -1.131 -2.373; H -1.248 -1.389 -1.887; N 0.184 0.866 1.880; H -0.302 1.768 1.920; H -0.201 0.295 2.639; H 1.163 1.051 2.124; N -0.709 -1.776 0.823; H -0.471 -2.590 0.247; H -0.324 -1.960 1.755; H -1.729 -1.777 0.922; N 0.582 1.811 -0.845; H -0.217 2.439 -0.974; H 1.019 1.697 -1.765; H 1.260 2.317 -0.266; N 1.931 -0.749 -0.020; H 2.626 -0.064 -0.334; H 2.229 -1.059 0.911; H 2.024 -1.562 -0.638; O -1.990 0.815 0.078; H -2.543 0.807 -0.722; H -2.576 0.543 0.805", "its_clusters_with_outer_waters": [{"hydrogen_bonds_given_to_the_outer_waters": 11, "hydrogen_bonds_taken_from_them": 0, "ωB97M-V_charge_on_them_e": 0.45, "B3LYP-D4_bonds_to_the_centre_Å": {"NH₃": [2.071, 2.078, 2.083, 2.09, 2.1], "H₂O": [2.106]}, "ωB97M-V_chemical_potential_less_that_with_no_outer_waters_kJ_per_mol": -7.6}], "the_first_cluster's_B3LYP-D4_atoms_Å": "Ga 0.000 0.000 0.000; N -0.549 -0.617 -1.931; H -0.919 0.171 -2.469; H 0.242 -0.992 -2.461; H -1.279 -1.340 -1.939; N 0.376 0.724 1.912; H -0.460 1.168 2.298; H 0.628 -0.046 2.544; H 1.132 1.420 1.939; N -1.118 -1.535 0.856; H -1.032 -2.419 0.343; H -0.791 -1.722 1.811; H -2.116 -1.319 0.908; N 0.986 1.616 -0.887; H 0.325 2.289 -1.293; H 1.591 1.302 -1.651; H 1.587 2.123 -0.223; N 1.749 -1.110 -0.011; H 2.509 -0.647 0.510; H 1.643 -2.048 0.400; H 2.097 -1.248 -0.964; O -1.764 1.149 0.037; H -1.716 1.938 -0.566; H -2.552 0.638 -0.289; O 3.112 -0.928 3.971; H 2.228 -1.325 3.756; H 2.930 -0.252 4.642; O -0.423 -3.115 5.531; H 0.101 -3.836 5.916; H -1.304 -3.501 5.402; O 0.723 -2.025 3.261; H 0.944 -2.749 2.631; H 0.307 -2.457 4.042; O 2.714 2.554 1.357; H 3.290 1.762 1.486; H 3.153 3.284 1.818; O -1.542 3.017 -1.881; H -2.135 2.500 -2.485; H -1.954 3.889 -1.785; O 1.146 -3.610 -2.733; H 1.910 -3.114 -2.398; H 0.795 -3.062 -3.453; O 1.292 -3.814 1.243; H 0.598 -4.061 0.590; H 1.905 -4.563 1.282; O -3.752 -0.282 -1.080; H -4.651 -0.325 -0.721; H -3.482 -1.213 -1.275; O 3.921 0.142 1.623; H 4.865 -0.033 1.496; H 3.689 -0.242 2.511; O -3.193 1.354 -3.272; H -3.441 0.731 -2.550; H -2.761 0.804 -3.943; O -2.848 -2.759 -1.769; H -3.033 -3.082 -2.663; H -2.119 -3.324 -1.422; O -0.646 -4.144 -0.761; H -0.863 -5.088 -0.815; H -0.007 -3.976 -1.502"}], "run_times": ["a search by a learned potential (OrbMol-v2, with a cheap continuum), with single points by B3LYP-D4 in C-PCM water in PySCF, 2 runs (23 to 24 atoms): 124 to 149 s each on 16 vCPUs (AMD EPYC).", "relaxation of the likeliest forms by B3LYP-D4 in C-PCM water, in PySCF, 5 runs (23 to 24 atoms): 55 to 675 s each on 8 vCPUs (AMD EPYC, Intel Xeon).", "a search by a learned potential (OrbMol-v2, with a cheap continuum), with single points and forces by B3LYP-D4 in C-PCM water in PySCF, 2 runs (24 to 26 atoms): 139 to 243 s each on 16 vCPUs (AMD EPYC, Intel Xeon).", "a search by a learned potential (OrbMol-v2, with a cheap continuum), with single points by B3LYP-D4 in C-PCM water in PySCF, 2 runs (3 to 4 atoms): 18 to 19 s each on 8 vCPUs (AMD EPYC, Intel Xeon).", "relaxation of the likeliest forms by B3LYP-D4 in C-PCM water, in PySCF, 2 runs (3 to 4 atoms): 17 to 23 s each on 4 vCPUs (AMD EPYC).", "vibrations by B3LYP-D4 in C-PCM water, in PySCF, 2 runs (3 to 4 atoms): 5 to 7 s each on 4 vCPUs (AMD EPYC).", "def2-TZVPD single points in PySCF, in four functionals in SMD water, and in ωB97M-V also in C-PCM and a vacuum, 11 runs (3 to 24 atoms): 11 to 418 s each on 4 vCPUs (AMD EPYC).", "vibrations by B3LYP-D4 in C-PCM water, in PySCF, 5 runs (20 to 24 atoms): 244 to 487 s each on 16 vCPUs (AMD EPYC, Intel Xeon).", "a search of outer waters by a learned potential (OrbMol-v2, with a cheap continuum), 5 runs (40 to 60 atoms): 514 to 1,148 s each on 32 vCPUs (AMD EPYC).", "relaxation with outer waters by B3LYP-D4 in C-PCM water, in PySCF, 5 runs (40 to 60 atoms): 252 to 1,197 s each on 16 vCPUs (AMD EPYC, Intel Xeon).", "vibrations with outer waters by B3LYP-D4 in C-PCM water, in PySCF, 8 runs (40 to 60 atoms): 763 to 2,499 s each on 32 vCPUs (AMD EPYC, Intel Xeon).", "def2-TZVPD single points in PySCF, in three functionals in SMD water, 2 runs (59 to 60 atoms): 1,083 to 1,224 s each on 16 vCPUs (AMD EPYC, Intel Xeon).", "def2-TZVPD single points in PySCF, in three functionals in SMD water, 3 runs (40 atoms): 663 to 699 s each on 8 vCPUs (AMD EPYC)."]}